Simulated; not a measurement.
{"formula": "EuAu2GaAl", "space_group": "P4/nmm", "property": "Bader charges", "method": {"name": "r²SCAN, with Bader's analysis of the density", "program": "our DFT code", "known_error": "In our tests on over 100 crystals, our DFT code's and VASP's mean charges of an element differed by 0.01 e in the median, and by about 0.3 e at most, in perchlorates, where our DFT code's match a calculation with all the electrons."}, "notes": ["Sites are numbered by element in the order of the structure's list, and are given only where an element's atoms differ by 0.05 e or more.", "A Bader charge is not an oxidation state: in a salt it's usually smaller, and in an alloy it also counts how the atoms share the space.", "Our own script averages the atoms' charges, and gives any maximum of the density on a bond between two like atoms of a non-metal or metalloid to those atoms.", "Electrons between the atoms, as in an electride, count as an atom's unless the density has a maximum there.", "The values leave out spin–orbit coupling.", "The remaining notes are on the crystal's structure and ground state.", "r²SCAN puts Eu's filled 4f levels too high, which narrows the gap of a compound of divalent Eu or closes it, and its volume can be 5% too small.", "r²SCAN can choose the wrong magnetic order in a metal."], "caution": "The crystal's structure or ground state is in some doubt; see the notes after the results.", "structure": {"origin_choice": 2, "cell": {"a": 4.396, "c": 10.668}, "sites": [["Eu", "2c", 0.25, 0.25, 0.2462], ["Au", "2a", 0.75, 0.25, 0], ["Au", "2c", 0.25, 0.25, 0.6283], ["Ga", "2c", 0.25, 0.25, 0.8672], ["Al", "2b", 0.75, 0.25, 0.5]], "relaxed_in": "r²SCAN", "starting_structure": "a calculated one from the Open Quantum Materials Database"}, "values": {"mean_charges_e": {"Eu": 1.42, "Au": -1.69, "Ga": 0.33, "Al": 1.63}, "charges_of_unlike_sites_e": {"Au1": -0.86, "Au2": -2.53}, "mean_basin_volumes_Å3": {"Eu": 20.0, "Au": 28.9, "Ga": 15.9, "Al": 9.2}}, "ground_state": {"method": "r²SCAN", "program": "our DFT code", "energy_above_hull_meV_per_atom": 0, "magnetic_order": "antiferromagnetic"}, "notes_on_the_results": {"notes": ["The remaining notes are on the crystal's structure and ground state.", "Spin–orbit coupling takes the ground state's density of states at the Fermi level from 0.63 to 0.89 per eV per atom. So large a change may come from a sharp peak, and is then unreliable."]}, "run_times": {"this_property": ["Our DFT code, r²SCAN single point with Bader charges (20 atoms, 216 k-points, spin-polarised): 2.5 min on 16 vCPUs (Intel Xeon)."]}}